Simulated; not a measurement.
{"step": "COH* → CO* + H*", "face": "tetragonal WSi₂(112)", "about": "Part of a network of reactions for the thermal atomic layer deposition of WSi2 on itself. The slab was cut from the crystal at rev-vdW-DF2's lattice (a = 3.226, c = 7.858 Å), and is 8.4 Å thick, with its lowest 57% of atoms held and Si outermost. In rev-vdW-DF2 it had the lowest surface energy of 19 endings of 9 low-index faces that aren't polar, each in its smallest cell, at chemical potentials midway between those of the film's equilibria with its two neighbouring solids. In rev-vdW-DF2's tests of this slab with Cl, CO and an adatom, a finer k-mesh than the energies' moved an energy of adsorption by up to 0.005 eV (0.3%), a wider cell (where the site was the same) by 0.04 eV (2.4%), and more held layers by 0.09 eV (5.5%), where the percentages are of those energies' mean size. Its outer atoms shift off their symmetric places, in patterns that lie within 0.02 eV a cell of one another. The film is taken to be this form of the crystal, though it may grow in another, or be amorphous.", "method": "Plane-wave PAW DFT in our DFT code. rev-vdW-DF2 made the structures and vibrations, from starts that learned potentials proposed, and r²SCAN+rVV10, optB88-vdW and RPBE are single points on those structures. optB88-vdW is close kin to rev-vdW-DF2, so their agreement shows little, and RPBE has no dispersion, so it binds large fragments too weakly. A star marks what is adsorbed. Each fragment is alone in its cell on a clean face, where a film that grows is crowded and rough. Energies are electronic, with no zero-point energy unless they say so. The slab is W24Si60, with its lowest 48 atoms held, in a cell of 1.24 nm² by 25 Å, with a dipole correction. Its k-mesh is 2×2 shifted for structures and 3×3 for energies, which are extrapolated from a Gaussian smearing of 0.2 eV. Each energy had a search for lower electronic states. rev-vdW-DF2's also tested for a magnet, and the other methods have spin only where it found one. Wavenumbers are with the slab held still, so by the reduced mass the stretch of a bond to one of its atoms is too low, by up to about half where that atom is much the lighter. Reactants and products are each at their lowest found, and apart, from runs that aren't among those timed here. Atoms count as bonded within 1.22 times the sum of their covalent radii plus 0.1 Å, and hollows of different stacking aren't told apart.", "search": "The learned potential PET-MAD began 18 scans and 40 guesses with the bonds half made, and refined the lowest, which it also tried at 24 other places. Another learned potential climbed from 32 copies of the lowest tops. DFT tried 3 of the lowest paths, and a lower one may exist. Moves between sites and conformers are taken to be faster than the step. One calculator jumped between all these structures, which is the likely cause of any warning on its trajectory's energy.", "known_errors": ["Against 15 barriers of small molecules on Ru, Rh, Ir and NiAl, derived from measurements (three are those of functionals that match molecular beams, one of them RPBE), the mean absolute error was 0.41 eV (46% of the mean size) in rev-vdW-DF2, 0.50 (55%) in r²SCAN+rVV10, 0.35 (39%) in optB88-vdW and 0.16 (18%) in RPBE. On average rev-vdW-DF2 put the 7 from the gas 0.56 eV (77%) too low, the 5 splittings on the surface 0.29 eV (31%) too low and the 3 recombinations 0.28 eV (22%) too high. In rev-vdW-DF2, 29 differences between them of over 0.2 eV (0.87 on average) were 58% off, and 86% had the right sign. So rev-vdW-DF2 missed our pass mark (0.2 eV and 25%, with differences under 50% off and 85% right in sign). RPBE met it. Trends between faces are barely tested. No measured case had a halogen, a precursor or a large ligand, or was on Mo or a silicide.", "A random 162 steps were searched again on PET-MAD alone, about three times as hard and from another seed. In rev-vdW-DF2 its top was over 0.1 eV lower (about 14% of a typical barrier) in 24, and that much higher in 11. Only 10 of the lower ones were converged saddles that lead to the products, and those were at most 0.5 eV lower.", "As a test of the program alone, VASP made r²SCAN+rVV10 single points on the same structures for 1099 steps of smaller fragments without spin. Its barriers differed from our DFT code's by a mean 0.004 eV (0.6% of their mean size), and by at most 0.03."], "outcome": "The top is a saddle that was converged on DFT's forces, with a negative curvature along its mode. DFT relaxations from its two sides gave the structures before and after it. Those could stop at 0.05 eV/Å, so either may be a shelf and no true minimum.", "top_above_the_reactants_eV": {"rev-vdW-DF2": 0.72, "r²SCAN+rVV10": 0.88, "optB88-vdW": 0.73, "RPBE": 0.72, "range": "0.16 eV, 21% of their mean size (0.16 eV without RPBE)"}, "reaction_energy_eV": {"rev-vdW-DF2": -0.54, "r²SCAN+rVV10": -0.5, "optB88-vdW": -0.62, "RPBE": -0.66, "range": "0.16 eV, 28% of their mean size (0.12 eV without RPBE)", "signs": "agree"}, "rates": {"about": "By transition-state theory, at kT/h over the highest in free energy of the top and the two sides, with no tunnelling, diffusion or count of equivalent paths. Where two fragments meet, a constant is per site, and is to be multiplied by both coverages. The adsorbate's atoms vibrate harmonically on a rigid slab, with imaginary modes and those under 50 cm⁻¹ raised to that, which understates the entropy of what is loosely bound.", "°C": [200, 300, 400], "forward": {"rev-vdW-DF2_zero_point_change_to_the_top_eV": -0.18, "rev-vdW-DF2_prefactor_over_the_top_at_300_°C_per_s": "5.2e+12", "log10_rate_constant_per_s": {"rev-vdW-DF2": [6.9, 7.9, 8.7], "r²SCAN+rVV10": [5.2, 6.5, 7.5], "optB88-vdW": [6.8, 7.9, 8.6], "RPBE": [6.9, 7.9, 8.7], "range": [1.7, 1.4, 1.2], "range_without_RPBE": [1.7, 1.4, 1.2]}}, "backward": {"rev-vdW-DF2_zero_point_change_to_the_top_eV": -0.09, "rev-vdW-DF2_prefactor_over_the_top_at_300_°C_per_s": "1.8e+12", "log10_rate_constant_per_s": {"rev-vdW-DF2": [-0.3, 1.9, 3.4], "r²SCAN+rVV10": [-1.5, 0.9, 2.6], "optB88-vdW": [-1.2, 1.2, 2.9], "RPBE": [-1.5, 0.9, 2.6], "range": [1.2, 1.0, 0.8], "range_without_RPBE": [1.2, 1.0, 0.8]}}}, "in_rev-vdW-DF2": {"apart": {"COH*": "C to 2 Si and 1 W", "CO*": "C to 1 W", "H*": "H to 1 Si"}, "along_the_path": {"before": {"eV_against_the_top_on_the_structures_mesh": -0.71, "parting_O2–H3_Å": 0.98, "bonded": "C to 2 Si and 1 W"}, "top": {"eV_against_the_top_on_the_structures_mesh": 0.0, "parting_O2–H3_Å": 1.36, "bonded": "C to 2 Si and 1 W; H to 1 Si"}, "after": {"eV_against_the_top_on_the_structures_mesh": -1.5, "parting_O2–H3_Å": 2.68, "bonded": "C to 1 W; H to 1 Si"}}, "at_the_top": {"bonds_to_the_slab_Å": {"C1–Si(s)": [1.96, 2.07], "C1–W(s)": [2.19], "H3–Si(s)": [1.74]}, "own_bonds_Å": {"C1–O2": 1.29}, "bader_charge_e": -1.39, "bader_charges_e": {"C1": -0.46, "O2": -1.01, "H3": 0.08}, "work_function_eV": {"clean": 4.63, "with_it": 4.95}, "d_band_centre_of_the_bonded_atoms_when_clean_eV": -0.31, "largest_move_of_a_slab_atom_Å": 0.49, "wavenumbers_cm-1": "1396i 151 268 347 402 502 759 1296 1323", "structure_Å": "C1 0.00 0.00 0.68; O2 -0.56 -0.31 1.80; H3 -1.28 -1.44 1.56; W(s) -0.01 -1.04 -1.24; Si(s) -0.91 1.44 -0.49; Si(s) 1.86 0.39 0.17; Si(s) -1.73 -2.41 0.19"}}, "notes_on_the_results": {"doubts": ["The minimum just after the top lies 0.28 eV below the products apart, so the way back from there is that much higher."]}, "run_times": ["a search for a fragment's poses with the learned potential PET-MAD (87 atoms): 237 s on 16 vCPUs (AMD EPYC).", "a search for a step's saddles with the learned potential PET-MAD (87 atoms): 1,181 s on 16 vCPUs (AMD EPYC).", "rev-vdW-DF2 search for a saddle and its ends in our DFT code, with the learned potential PET-MAD choosing the steps, 2 runs (87 atoms): 544 to 673 s each on 16 vCPUs (AMD EPYC).", "rev-vdW-DF2 relaxation of a slab in our DFT code (84 atoms): 26 s on 16 vCPUs (AMD EPYC).", "rev-vdW-DF2 single point on a slab in our DFT code, with a search for lower electronic states, 3 runs (84 to 87 atoms): 16 to 346 s each on 16 vCPUs (AMD EPYC).", "r²SCAN+rVV10 single point on a slab in our DFT code, with a search for lower electronic states, 2 runs (84 to 87 atoms): 82 to 171 s each on 16 vCPUs (AMD EPYC).", "optB88-vdW single point on a slab in our DFT code, with a search for lower electronic states, 2 runs (84 to 87 atoms): 29 to 51 s each on 16 vCPUs (AMD EPYC).", "RPBE single point on a slab in our DFT code, with a search for lower electronic states, 2 runs (84 to 87 atoms): 19 to 43 s each on 16 vCPUs (AMD EPYC).", "searches for saddles and their ends with a learned potential, and not DFT (87 atoms): 22 s on one shared H100.", "rev-vdW-DF2 force constants of an adsorbate by finite differences in our DFT code (87 atoms): 268 s on 16 vCPUs (AMD EPYC)."]}